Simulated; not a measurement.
{"formula": "Ge", "space_group": "Fd-3m", "property": "relaxed structure and ground state", "method": {"name": "PBE+D3", "program": "dft", "in_general": "The crystal is relaxed with density functional theory in a plane-wave PAW code, using PBE+D3, with spin. That is PBE, a GGA functional, with the D3(BJ) correction for dispersion forces. DFT starts from a learned potential's guess (PET-MAD or PET-OMat) where that lies near the starting structure, and from the starting structure too where the guess goes far. A few collinear magnetic orders are tried wherever a moment survives, and the relaxation keeps the starting symmetry unless such an order lowers it. All this is at 0 K, for perfectly ordered crystals, without zero-point energy, spin–orbit coupling or a Hubbard U."}, "structure": {"origin_choice": 2, "cell": {"a": 5.7}, "sites": [["Ge", "8a", 0.125, 0.125, 0.125]], "relaxed_in": "PBE+D3", "starting_structure": "a measured one from the Crystallography Open Database", "before_relaxation": {"space_group": "Fd-3m", "origin_choice": 2, "cell": {"a": 5.658}, "sites": [["Ge", "8a", 0.125, 0.125, 0.125]]}}, "values": {"volume_Å3_per_atom": 23.15, "density_g_per_cm3": 5.21, "formation_energy_eV_per_atom": 0.0, "band_gap_eV": 0.0, "magnetic_order": "none"}, "measured": ["Measured at 298 K: a = 5.658 Å (Hom et al., Journal of Applied Crystallography, 1975; COD 9011999). The relaxed volume is 2.2% larger."], "notes_on_the_results": {"notes": ["Relaxed Ge: space group Fd-3m, 2 atoms in the primitive cell, 23.15 Å³ per atom, 5.21 g/cm³", "Neighbours: Ge has 4 Ge at 2.47 Å [tetrahedron].", "Formation energy: 0.000 eV per atom, from Ge (space group Fd-3m).", "Magnetism: no moments survive from a start with parallel spins.", "Band gap (PBE+D3): none, or under 0.05 eV, as the valence and conduction bands touch or nearly do. The density of states at the Fermi level, averaged over about 0.1 eV, is under 0.02 per eV per atom."]}, "run_times": {"this_calculation": ["PBE+D3 single point (2 atoms, 6×6×6 k-mesh, spin-polarised): 1 s on 4 vCPUs (AMD EPYC).", "PBE+D3 relaxation, 2 runs (2 atoms): 3 s (2,000 k-points, 4 steps) and 5 s (17×17×17 k-mesh, 3 steps) on 4 vCPUs.", "PBE+D3 single point with band energies, 3 runs (2 atoms, 1,024 k-points): from 1 s (bands at 9 k-points) to 4 s (bands at 467 k-points) on 4 vCPUs, summing to 7 s.", "s-dftd3, D3 dispersion energies at several volumes (2 atoms): 2 s on 4 vCPUs (AMD EPYC).", "Together these used 72 vCPU-seconds."]}}